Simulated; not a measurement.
{"formula": "Ca3Fe2Ge3O12", "space_group": "Ia-3d", "property": "Bader charges", "method": {"name": "r²SCAN+U (U = 2.5 eV on Fe), with Bader's analysis of the density", "program": "our DFT code", "known_error": "In our tests on over 100 crystals, our DFT code's and VASP's mean charges of an element differed by 0.01 e in the median, and by about 0.3 e at most, in perchlorates, where our DFT code's match a calculation with all the electrons."}, "notes": ["A Bader charge is not an oxidation state: in a salt it's usually smaller, and in an alloy it also counts how the atoms share the space.", "Our own script averages the atoms' charges, and gives any maximum of the density on a bond between two like atoms of a non-metal or metalloid to those atoms.", "The remaining notes are on the crystal's structure and ground state.", "In our tests on oxides, the gap in r²SCAN with a U missed measured ones by 0.5 eV on average, and was about as often too wide as too narrow.", "r²SCAN+U can choose the wrong magnetic order, or give one to a crystal that really has none."], "structure": {"cell": {"a": 12.339}, "sites": [["Ca", "24c", 0.125, 0, 0.25], ["Fe", "16a", 0, 0, 0], ["Ge", "24d", 0.375, 0, 0.25], ["O", "96h", 0.0341, 0.9485, 0.8477]], "relaxed_in": "r²SCAN+U (U = 2.5 eV on Fe)", "starting_structure": "a measured one from the Crystallography Open Database"}, "values": {"mean_charges_e": {"Ca": 1.62, "Fe": 1.99, "Ge": 2.43, "O": -1.34}, "mean_basin_volumes_Å3": {"Ca": 11.2, "Fe": 7.5, "Ge": 7.9, "O": 13.5}}, "ground_state": {"method": "r²SCAN+U", "program": "our DFT code", "energy_above_hull_meV_per_atom": 0, "magnetic_order": "antiferromagnetic"}, "run_times": {"this_property": ["Our DFT code, r²SCAN+U single point with Bader charges (160 atoms, 32 k-points, spin-polarised): 4.1 min on 32 vCPUs (AMD EPYC)."]}}